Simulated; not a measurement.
{"material": "amorphous Sc₀.₇Zr₀.₃O₁.₆₅ on Si", "family": "amorphous insulators on silicon, germanium and other cubic channels", "design": {"channel": "Si", "host": "Sc", "guest": "Zr", "share": 0.3, "nitrogen": 0}, "what": "one periodic stack of amorphous Sc₀.₇Zr₀.₃O₁.₆₅ and Si(001), with two interfaces", "formula": "Sc30Zr13O87Si88", "method": "A stack is periodic, with two abrupt interfaces on Si(001), and has no native oxide, interlayer, hydrogen or fixed charge. The insulator has just enough extra anions to take the electrons of the faces' cut bonds. The insulator was melted and quenched between the faces by the learned potential PET-MAD, with every mass set to 25 u, under restraints that keep the channel whole, its back bonds free of anions, the anions apart and the film unpolarised. Then r²SCAN relaxed it for up to about eight steps at one k-point, with the channel's inner planes held, and lined up the two sides by the potentials at their atoms. The insulator's edges are medians over 6 cells of the glass alone, which PET-MAD quenched and r²SCAN relaxed. They are from PBE0 with 1/ε∞ of exact exchange, in one snapshot of PET-MAD's zero-point and 300 K vibrations. The channel's edges are HSE06's at r²SCAN's lattice, with the valence edge raised as spin–orbit coupling raises r²SCAN's. The code is our DFT code, but for the channel's lattice and spin–orbit shift and the glass's ε∞, which are VASP's.", "check_against_measurements": {"summary": "This method failed its check, against internal photoemission from one group on 12 channels and photoemission from seven groups on silicon. Between channels, a change in the insulator's conduction edge over the channel's valence edge was 0.68 eV off (root mean square), where 0.5 was allowed and predicting no change gives 0.70. A change of insulator was 0.69 eV off for electrons, against 0.64, and 0.87 for holes, against 0.92. Without silica, both were about twice as far off as predicting no change. Against internal photoemission, the conduction edges of insulators other than silica lay 0.5 eV too low on silicon, on average, and 0.5 eV too high on germanium. Barriers for holes were 0.7 eV too high on average, and Al₂O₃'s and HfO₂'s on silicon 0.9 to 2.3 eV too high. Nine of the alloy channels weren't compared, SiGe among them. The channel's gap, which the barrier for electrons subtracts, is unchecked, as are the density, the permittivity and the bonds.", "properties": {}}, "caveats": ["The potential feels no long-range field, and it sets where the ions near the interface end up, and so the interface's dipole. Melting eight pairs again in r²SCAN moved their mean barriers by up to 0.7 eV, and the standard errors leave that out.", "A stack has a gap if r²SCAN gives it over 0.3 eV at its one k-point. The others are averaged in, and the mean is unsound if they are the majority.", "By our own rule, a cell is partly crystallised if its cations' strongest Bragg peak is over half a perfect crystal's. Glassy ones have 0.15 to 0.4 of it, and some lie between.", "The hybrid's gaps of these glasses can miss those of real films by about 2 eV either way. Silica's is 9.9 eV against a measured 8.9 (Afanas'ev and Stesmans, 2000)."], "against_photoemission": "This very pair wasn't compared. In the check's Sc₂O₃ on Si, the insulator's conduction edge over the channel's valence edge is 0.33 eV below one group's measured value, and the barrier for holes is 0.51 eV above what follows from that group's gap of the insulator. This design may miss by another amount.", "this_stack": {"electron_barrier_ev": 0.954, "hole_barrier_ev": 3.75, "r2scan_gap_at_one_k_point_ev": 1.149}, "mean_of_all_stacks": {"electron_barrier_ev": 1.398, "hole_barrier_ev": 3.311, "percent_with_a_gap": 100.0}, "partly_crystallised": false, "strongest_bragg_peak_of_the_cations": 0.262, "mean_atom_of_the_channel_faces": {"bonds_to_insulator_anions": 2.0, "bonds_to_insulator_cations": 0.0, "bonds_along_the_face": 0.0, "share_with_under_four_bonds": 0.0}, "largest_force_left_ev_angstrom": 0.123, "quench_ps": 14.4, "structure_from_learned_potential": {"lattice_angstrom": [[10.88, 0.0, 0.0], [0.0, 10.88, 0.0], [0.0, 0.0, 30.356]], "sites_fractional": [["Si", 0.0271, 0.0265, 0.4538], ["Si", 0.2343, 0.2354, 0.45], ["Si", 0.9849, 0.486, 0.4576], ["Si", 0.2728, 0.7751, 0.4431], ["Si", 0.4746, 0.985, 0.4534], ["Si", 0.7758, 0.2779, 0.4496], ["Si", 0.5281, 0.5194, 0.4463], ["Si", 0.7292, 0.7322, 0.4509], ["Si", 0.1251, 0.3812, 0.4077], ["Si", 0.3769, 0.1283, 0.4052], ["Si", 0.1248, 0.8843, 0.4037], ["Si", 0.3805, 0.6258, 0.4027], ["Si", 0.6346, 0.3784, 0.4022], ["Si", 0.881, 0.1286, 0.407], ["Si", 0.6252, 0.8814, 0.4076], ["Si", 0.8801, 0.628, 0.4083], ["Si", 0.0027, 0.2537, 0.3603], ["Si", 0.2526, 0.0046, 0.3585], ["Si", 0.0011, 0.7521, 0.3606], ["Si", 0.25, 0.5009, 0.36], ["Si", 0.503, 0.2518, 0.3598], ["Si", 0.7525, 0.0033, 0.3614], ["Si", 0.5048, 0.755, 0.3591], ["Si", 0.7577, 0.5059, 0.3588], ["Si", 0.125, 0.125, 0.3136], ["Si", 0.375, 0.375, 0.3136], ["Si", 0.125, 0.625, 0.3136], ["Si", 0.375, 0.875, 0.3136], ["Si", 0.625, 0.125, 0.3136], ["Si", 0.875, 0.375, 0.3136], ["Si", 0.625, 0.625, 0.3136], ["Si", 0.875, 0.875, 0.3136], ["Si", 0.0, 0.0, 0.2688], ["Si", 0.25, 0.25, 0.2688], ["Si", 0.0, 0.5, 0.2688], ["Si", 0.25, 0.75, 0.2688], ["Si", 0.5, 0.0, 0.2688], ["Si", 0.75, 0.25, 0.2688], ["Si", 0.5, 0.5, 0.2688], ["Si", 0.75, 0.75, 0.2688], ["Si", 0.125, 0.375, 0.224], ["Si", 0.375, 0.125, 0.224], ["Si", 0.125, 0.875, 0.224], ["Si", 0.375, 0.625, 0.224], ["Si", 0.625, 0.375, 0.224], ["Si", 0.875, 0.125, 0.224], ["Si", 0.625, 0.875, 0.224], ["Si", 0.875, 0.625, 0.224], ["Si", 0.0, 0.25, 0.1792], ["Si", 0.25, 0.0, 0.1792], ["Si", 0.0, 0.75, 0.1792], ["Si", 0.25, 0.5, 0.1792], ["Si", 0.5, 0.25, 0.1792], ["Si", 0.75, 0.0, 0.1792], ["Si", 0.5, 0.75, 0.1792], ["Si", 0.75, 0.5, 0.1792], ["Si", 0.125, 0.125, 0.1344], ["Si", 0.375, 0.375, 0.1344], ["Si", 0.125, 0.625, 0.1344], ["Si", 0.375, 0.875, 0.1344], ["Si", 0.625, 0.125, 0.1344], ["Si", 0.875, 0.375, 0.1344], ["Si", 0.625, 0.625, 0.1344], ["Si", 0.875, 0.875, 0.1344], ["Si", 0.9931, 0.0032, 0.0897], ["Si", 0.256, 0.245, 0.0882], ["Si", 0.0009, 0.4958, 0.0893], ["Si", 0.2522, 0.7488, 0.0888], ["Si", 0.5006, 0.9968, 0.0879], ["Si", 0.7481, 0.254, 0.0896], ["Si", 0.5001, 0.4952, 0.0874], ["Si", 0.7579, 0.7448, 0.0893], ["Si", 0.1287, 0.3716, 0.0455], ["Si", 0.3713, 0.1138, 0.0396], ["Si", 0.1113, 0.867, 0.0475], ["Si", 0.3782, 0.6233, 0.0421], ["Si", 0.6219, 0.3649, 0.0406], ["Si", 0.8737, 0.1367, 0.0442], ["Si", 0.6379, 0.8741, 0.0457], ["Si", 0.8735, 0.6115, 0.0424], ["Si", 0.0224, 0.2372, 0.9976], ["Si", 0.2059, 0.007, 0.0012], ["Si", 0.0178, 0.719, 0.9998], ["Si", 0.231, 0.5115, 0.9993], ["Si", 0.5203, 0.2157, 0.9937], ["Si", 0.739, 0.0224, 0.0001], ["Si", 0.5366, 0.7269, 0.0028], ["Si", 0.731, 0.5062, 0.995], ["O", 0.6023, 0.8871, 0.5799], ["O", 0.8541, 0.6127, 0.5896], ["O", 0.289, 0.2903, 0.4954], ["O", 0.4815, 0.2584, 0.9438], ["Sc", 0.7517, 0.0261, 0.808], ["O", 0.5019, 0.0359, 0.5026], ["O", 0.0813, 0.8522, 0.7501], ["O", 0.1209, 0.2805, 0.7867], ["O", 0.3739, 0.2011, 0.5761], ["O", 0.1577, 0.5477, 0.7962], ["O", 0.9086, 0.1112, 0.8329], ["Zr", 0.4343, 0.0284, 0.6851], ["Sc", 0.2648, 0.7808, 0.7276], ["O", 0.1153, 0.1206, 0.9878], ["Sc", 0.9421, 0.2373, 0.7865], ["O", 0.8534, 0.1125, 0.585], ["Sc", 0.9758, 0.4689, 0.5678], ["Zr", 0.1962, 0.6672, 0.5476], ["O", 0.0138, 0.9065, 0.6588], ["Sc", 0.3829, 0.8813, 0.9259], ["O", 0.5597, 0.1843, 0.6928], ["Sc", 0.7356, 0.7912, 0.8506], ["O", 0.758, 0.9143, 0.7429], ["O", 0.3692, 0.3019, 0.7789], ["Sc", 0.5935, 0.8217, 0.7412], ["O", 0.6182, 0.103, 0.9804], ["O", 0.6532, 0.6451, 0.7411], ["O", 0.2549, 0.9526, 0.6975], ["O", 0.0852, 0.8101, 0.5783], ["O", 0.2164, 0.3029, 0.8796], ["O", 0.0917, 0.5806, 0.6065], ["O", 0.0656, 0.3193, 0.5942], ["O", 0.1326, 0.1312, 0.4638], ["O", 0.3375, 0.1702, 0.6639], ["O", 0.2101, 0.7172, 0.487], ["O", 0.7918, 0.616, 0.8451], ["O", 0.7313, 0.9671, 0.8734], ["Sc", 0.2642, 0.214, 0.8248], ["Zr", 0.5114, 0.5587, 0.7045], ["O", 0.2449, 0.0267, 0.8158], ["O", 0.0713, 0.1768, 0.666], ["Sc", 0.696, 0.4876, 0.6091], ["O", 0.9155, 0.6799, 0.6869], ["O", 0.473, 0.9762, 0.75], ["Sc", 0.8681, 0.0653, 0.9018], ["O", 0.6293, 0.6154, 0.9902], ["O", 0.1287, 0.6189, 0.9889], ["O", 0.9918, 0.2976, 0.9498], ["O", 0.4864, 0.4542, 0.4916], ["Sc", 0.0893, 0.4071, 0.9073], ["Zr", 0.9689, 0.7319, 0.6251], ["O", 0.7121, 0.224, 0.4935], ["O", 0.8015, 0.16, 0.6719], ["O", 0.9089, 0.6137, 0.7689], ["O", 0.5691, 0.3672, 0.5773], ["Zr", 0.0492, 0.951, 0.818], ["Sc", 0.7824, 0.3874, 0.8873], ["Sc", 0.9067, 0.7897, 0.7464], ["Sc", 0.5719, 0.1339, 0.8904], ["Sc", 0.4823, 0.762, 0.6201], ["Sc", 0.1039, 0.8085, 0.9066], ["Sc", 0.9896, 0.5896, 0.8337], ["O", 0.981, 0.7694, 0.9518], ["O", 0.5048, 0.7917, 0.9568], ["O", 0.6142, 0.9443, 0.672], ["Sc", 0.7196, 0.996, 0.6159], ["O", 0.8535, 0.3904, 0.7532], ["O", 0.5943, 0.8334, 0.8108], ["O", 0.5984, 0.425, 0.6635], ["Sc", 0.9183, 0.247, 0.6297], ["O", 0.3212, 0.7581, 0.5838], ["O", 0.4236, 0.5926, 0.6446], ["O", 0.033, 0.9682, 0.8845], ["O", 0.7413, 0.2107, 0.8969], ["O", 0.3975, 0.9447, 0.625], ["Sc", 0.7296, 0.7536, 0.5603], ["Sc", 0.9899, 0.9818, 0.5654], ["Sc", 0.7133, 0.3232, 0.7061], ["O", 0.3365, 0.7766, 0.7933], ["O", 0.1558, 0.0418, 0.5928], ["Sc", 0.3747, 0.3776, 0.9027], ["O", 0.9883, 0.0713, 0.7573], ["Zr", 0.2485, 0.5391, 0.6516], ["O", 0.8785, 0.3804, 0.4676], ["O", 0.5959, 0.4159, 0.7494], ["O", 0.1194, 0.4594, 0.7003], ["O", 0.768, 0.4618, 0.9464], ["Zr", 0.079, 0.021, 0.7027], ["O", 0.452, 0.9888, 0.8803], ["O", 0.3736, 0.8745, 0.4617], ["O", 0.6694, 0.3908, 0.8316], ["O", 0.0297, 0.528, 0.5082], ["O", 0.625, 0.6264, 0.4617], ["O", 0.2583, 0.4442, 0.9521], ["Zr", 0.9473, 0.5083, 0.7112], ["O", 0.4569, 0.7561, 0.7017], ["Zr", 0.2653, 0.6437, 0.8417], ["O", 0.3376, 0.5315, 0.7208], ["Zr", 0.4232, 0.9386, 0.8153], ["O", 0.2874, 0.7804, 0.8868], ["Sc", 0.4698, 0.0313, 0.5655], ["O", 0.0812, 0.7716, 0.8382], ["O", 0.8482, 0.4135, 0.6659], ["Sc", 0.2247, 0.4166, 0.7575], ["O", 0.9497, 0.4106, 0.8588], ["O", 0.115, 0.5855, 0.885], ["O", 0.7299, 0.1863, 0.7643], ["O", 0.5997, 0.1305, 0.5977], ["O", 0.8245, 0.9913, 0.9588], ["Sc", 0.7096, 0.2366, 0.556], ["Sc", 0.7331, 0.5218, 0.7876], ["O", 0.3146, 0.377, 0.6286], ["Zr", 0.3943, 0.3758, 0.5393], ["O", 0.4544, 0.2562, 0.8578], ["Sc", 0.2183, 0.8792, 0.6233], ["O", 0.8485, 0.8618, 0.5954], ["O", 0.9853, 0.9811, 0.5023], ["O", 0.6156, 0.648, 0.597], ["O", 0.7739, 0.7754, 0.4991], ["O", 0.1979, 0.7224, 0.6682], ["O", 0.5747, 0.0958, 0.8189], ["O", 0.822, 0.3643, 0.5809], ["O", 0.3821, 0.5224, 0.8623], ["O", 0.8711, 0.8625, 0.8112], ["Sc", 0.7017, 0.0676, 0.7123], ["O", 0.2292, 0.9289, 0.9558], ["Sc", 0.4845, 0.2769, 0.6334], ["Zr", 0.2084, 0.212, 0.6156], ["Zr", 0.5525, 0.2783, 0.7981], ["O", 0.2877, 0.5136, 0.5548]]}, "structure_after_r2scan": {"lattice_angstrom": [[10.88, 0.0, 0.0], [0.0, 10.88, 0.0], [0.0, 0.0, 30.356]], "sites_fractional": [["Si", 0.0221, 0.0219, 0.4512], ["Si", 0.2278, 0.2276, 0.4454], ["Si", 0.9783, 0.4782, 0.4548], ["Si", 0.2741, 0.7712, 0.4427], ["Si", 0.4716, 0.9824, 0.4522], ["Si", 0.7717, 0.2736, 0.4485], ["Si", 0.5235, 0.5212, 0.448], ["Si", 0.7276, 0.7295, 0.4491], ["Si", 0.1214, 0.3784, 0.4061], ["Si", 0.3752, 0.1236, 0.4037], ["Si", 0.123, 0.8784, 0.4042], ["Si", 0.381, 0.6247, 0.4023], ["Si", 0.6292, 0.3782, 0.4039], ["Si", 0.8775, 0.1265, 0.406], ["Si", 0.6231, 0.8793, 0.4074], ["Si", 0.8766, 0.6241, 0.4074], ["Si", 0.9996, 0.2514, 0.3592], ["Si", 0.2497, 0.0001, 0.3581], ["Si", 0.9996, 0.7492, 0.3601], ["Si", 0.2493, 0.5001, 0.3596], ["Si", 0.5017, 0.2508, 0.3595], ["Si", 0.7502, 0.0013, 0.3607], ["Si", 0.5039, 0.7541, 0.3585], ["Si", 0.7536, 0.502, 0.3587], ["Si", 0.125, 0.125, 0.3136], ["Si", 0.375, 0.375, 0.3136], ["Si", 0.125, 0.625, 0.3136], ["Si", 0.375, 0.875, 0.3136], ["Si", 0.625, 0.125, 0.3136], ["Si", 0.875, 0.375, 0.3136], ["Si", 0.625, 0.625, 0.3136], ["Si", 0.875, 0.875, 0.3136], ["Si", 0.0, 0.0, 0.2688], ["Si", 0.25, 0.25, 0.2688], ["Si", 0.0, 0.5, 0.2688], ["Si", 0.25, 0.75, 0.2688], ["Si", 0.5, 0.0, 0.2688], ["Si", 0.75, 0.25, 0.2688], ["Si", 0.5, 0.5, 0.2688], ["Si", 0.75, 0.75, 0.2688], ["Si", 0.125, 0.375, 0.224], ["Si", 0.375, 0.125, 0.224], ["Si", 0.125, 0.875, 0.224], ["Si", 0.375, 0.625, 0.224], ["Si", 0.625, 0.375, 0.224], ["Si", 0.875, 0.125, 0.224], ["Si", 0.625, 0.875, 0.224], ["Si", 0.875, 0.625, 0.224], ["Si", 0.0, 0.25, 0.1792], ["Si", 0.25, 0.0, 0.1792], ["Si", 0.0, 0.75, 0.1792], ["Si", 0.25, 0.5, 0.1792], ["Si", 0.5, 0.25, 0.1792], ["Si", 0.75, 0.0, 0.1792], ["Si", 0.5, 0.75, 0.1792], ["Si", 0.75, 0.5, 0.1792], ["Si", 0.125, 0.125, 0.1344], ["Si", 0.375, 0.375, 0.1344], ["Si", 0.125, 0.625, 0.1344], ["Si", 0.375, 0.875, 0.1344], ["Si", 0.625, 0.125, 0.1344], ["Si", 0.875, 0.375, 0.1344], ["Si", 0.625, 0.625, 0.1344], ["Si", 0.875, 0.875, 0.1344], ["Si", 0.9922, 0.0041, 0.0892], ["Si", 0.2552, 0.245, 0.0882], ["Si", 0.9991, 0.4984, 0.089], ["Si", 0.2499, 0.7513, 0.089], ["Si", 0.4997, 0.9977, 0.0872], ["Si", 0.7483, 0.2543, 0.0896], ["Si", 0.4992, 0.4968, 0.088], ["Si", 0.7555, 0.7475, 0.0886], ["Si", 0.1293, 0.3737, 0.0462], ["Si", 0.3693, 0.114, 0.0383], ["Si", 0.1098, 0.8683, 0.0464], ["Si", 0.3771, 0.6269, 0.0434], ["Si", 0.6218, 0.368, 0.0413], ["Si", 0.8737, 0.1391, 0.0432], ["Si", 0.6354, 0.8767, 0.0438], ["Si", 0.8725, 0.6163, 0.0411], ["Si", 0.0238, 0.2426, 0.9977], ["Si", 0.2002, 0.0086, 0.9995], ["Si", 0.0171, 0.7227, 0.9975], ["Si", 0.2306, 0.517, 0.0016], ["Si", 0.5192, 0.2212, 0.9953], ["Si", 0.7374, 0.0272, 0.9992], ["Si", 0.5323, 0.7271, 0.0024], ["Si", 0.7282, 0.5094, 0.9957], ["O", 0.577, 0.8609, 0.5736], ["O", 0.8236, 0.5851, 0.5836], ["O", 0.2842, 0.2854, 0.4902], ["O", 0.4817, 0.2707, 0.9455], ["Sc", 0.7174, 0.0141, 0.8079], ["O", 0.4985, 0.0368, 0.5015], ["O", 0.0092, 0.8492, 0.7445], ["O", 0.1178, 0.2976, 0.7914], ["O", 0.3484, 0.1845, 0.5726], ["O", 0.1662, 0.5649, 0.7927], ["O", 0.8837, 0.1002, 0.8246], ["Zr", 0.4121, 0.989, 0.6824], ["Sc", 0.28, 0.7221, 0.7249], ["O", 0.1136, 0.1247, 0.9853], ["Sc", 0.951, 0.2298, 0.7837], ["O", 0.8294, 0.0844, 0.5833], ["Sc", 0.9468, 0.4383, 0.5647], ["Zr", 0.1587, 0.6355, 0.5406], ["O", 0.0141, 0.8714, 0.6498], ["Sc", 0.379, 0.8895, 0.9273], ["O", 0.5223, 0.1617, 0.6871], ["Sc", 0.724, 0.7846, 0.8569], ["O", 0.7202, 0.9048, 0.7451], ["O", 0.3663, 0.3061, 0.7795], ["Sc", 0.5559, 0.8056, 0.7536], ["O", 0.6174, 0.1102, 0.9789], ["O", 0.6571, 0.6446, 0.7437], ["O", 0.2385, 0.9102, 0.6991], ["O", 0.0597, 0.7785, 0.5707], ["O", 0.2191, 0.3249, 0.8814], ["O", 0.0581, 0.5554, 0.6021], ["O", 0.0407, 0.2929, 0.5905], ["O", 0.1276, 0.1256, 0.4621], ["O", 0.3087, 0.1209, 0.6569], ["O", 0.2174, 0.7029, 0.4864], ["O", 0.79, 0.6142, 0.8441], ["O", 0.7224, 0.9654, 0.8743], ["Sc", 0.2624, 0.2277, 0.8278], ["Zr", 0.5171, 0.5468, 0.7048], ["O", 0.2535, 0.0436, 0.8177], ["O", 0.0461, 0.1361, 0.66], ["Sc", 0.6639, 0.4657, 0.6019], ["O", 0.8887, 0.6567, 0.683], ["O", 0.4708, 0.9722, 0.7479], ["Sc", 0.858, 0.0657, 0.8991], ["O", 0.6256, 0.6172, 0.9882], ["O", 0.1239, 0.6174, 0.9875], ["O", 0.9963, 0.3115, 0.9511], ["O", 0.47, 0.4621, 0.4933], ["Sc", 0.095, 0.4271, 0.9115], ["Zr", 0.9397, 0.7051, 0.6206], ["O", 0.7058, 0.2161, 0.4914], ["O", 0.7738, 0.1457, 0.6731], ["O", 0.9084, 0.5948, 0.7678], ["O", 0.5454, 0.3391, 0.5752], ["Zr", 0.0105, 0.9432, 0.8111], ["Sc", 0.7866, 0.3948, 0.8877], ["Sc", 0.8508, 0.7627, 0.7443], ["Sc", 0.5649, 0.1514, 0.8954], ["Sc", 0.4591, 0.7306, 0.6113], ["Sc", 0.1029, 0.8239, 0.9024], ["Sc", 0.9956, 0.5959, 0.832], ["O", 0.9864, 0.7728, 0.9483], ["O", 0.4918, 0.7829, 0.9553], ["O", 0.5946, 0.9288, 0.6656], ["Sc", 0.6921, 0.9671, 0.6118], ["O", 0.8538, 0.3718, 0.7518], ["O", 0.5837, 0.8351, 0.8195], ["O", 0.6022, 0.4132, 0.6625], ["Sc", 0.8967, 0.2186, 0.6297], ["O", 0.2858, 0.7015, 0.5866], ["O", 0.4199, 0.5679, 0.6446], ["O", 0.0177, 0.9722, 0.8787], ["O", 0.7421, 0.2159, 0.8956], ["O", 0.3728, 0.9048, 0.6193], ["Sc", 0.7062, 0.7297, 0.5527], ["Sc", 0.9706, 0.9561, 0.5619], ["Sc", 0.715, 0.3085, 0.7058], ["O", 0.3529, 0.7752, 0.788], ["O", 0.1396, 0.0124, 0.586], ["Sc", 0.3789, 0.3941, 0.9043], ["O", 0.0245, 0.0789, 0.7569], ["Zr", 0.2412, 0.5234, 0.6336], ["O", 0.8735, 0.3748, 0.4693], ["O", 0.597, 0.4117, 0.7484], ["O", 0.1234, 0.4534, 0.6995], ["O", 0.7649, 0.4661, 0.9464], ["Zr", 0.0687, 0.9835, 0.7005], ["O", 0.448, 0.009, 0.8881], ["O", 0.371, 0.8721, 0.4632], ["O", 0.6735, 0.3861, 0.831], ["O", 0.0241, 0.5192, 0.5066], ["O", 0.6236, 0.6255, 0.4649], ["O", 0.2636, 0.4558, 0.9536], ["Zr", 0.9493, 0.4921, 0.7087], ["O", 0.4524, 0.7435, 0.7003], ["Zr", 0.2729, 0.6548, 0.8396], ["O", 0.3554, 0.5403, 0.7325], ["Zr", 0.4052, 0.9474, 0.8235], ["O", 0.2996, 0.8189, 0.8744], ["Sc", 0.4429, 0.0115, 0.5621], ["O", 0.0775, 0.7781, 0.8335], ["O", 0.8589, 0.3829, 0.6663], ["Sc", 0.2254, 0.4203, 0.7565], ["O", 0.9565, 0.429, 0.8634], ["O", 0.1284, 0.6047, 0.8833], ["O", 0.6921, 0.1775, 0.7611], ["O", 0.5727, 0.1038, 0.5942], ["O", 0.8209, 0.9953, 0.9571], ["Sc", 0.6896, 0.2056, 0.5537], ["Sc", 0.7369, 0.5116, 0.7878], ["O", 0.2945, 0.3463, 0.6355], ["Zr", 0.3808, 0.3606, 0.5367], ["O", 0.4541, 0.2719, 0.8595], ["Sc", 0.1935, 0.8433, 0.6204], ["O", 0.8216, 0.8327, 0.5927], ["O", 0.9756, 0.9751, 0.4992], ["O", 0.5819, 0.6186, 0.5819], ["O", 0.7783, 0.7761, 0.4964], ["O", 0.1919, 0.6857, 0.667], ["O", 0.5512, 0.0937, 0.8216], ["O", 0.795, 0.3366, 0.5805], ["O", 0.3901, 0.5411, 0.8639], ["O", 0.8451, 0.8504, 0.8112], ["Sc", 0.6587, 0.0527, 0.7113], ["O", 0.2172, 0.9288, 0.953], ["Sc", 0.4567, 0.246, 0.6328], ["Zr", 0.1828, 0.1817, 0.6116], ["Zr", 0.5475, 0.2779, 0.7982], ["O", 0.2596, 0.4814, 0.5611]]}, "definitions": "The barrier for holes is the channel's valence edge less the insulator's, and that for electrons is the insulator's conduction edge less the channel's. By our own rule, the glass's valence edge passes over one filled level for every 20 anions, which in oxides usually puts it 0.2 to 0.7 eV under the highest, and with nitrogen can put it further. Its conduction edge passes over up to as many empty levels that are spread over fewer than ten atoms.", "run_times": ["r²SCAN and HSE06 on the channel's crystal in our DFT code (8 atoms): 26 s on 16 vCPUs (Intel Xeon).", "melt, quench and vibrations of the glass with PET-MAD, 6 runs (106 atoms): 1,448 to 1,593 s each on 4 vCPUs (AMD EPYC, Intel Xeon).", "r²SCAN relaxation of the glass in our DFT code, 6 runs (106 atoms): 140 to 406 s each on 16 vCPUs (AMD EPYC, Intel Xeon).", "levels of the glass in our DFT code, once with HSE06 and twice with dielectric-dependent PBE0, 6 runs (106 atoms): 230 to 471 s each on 16 vCPUs (AMD EPYC, Intel Xeon).", "melt and quench of the insulator on the channel with PET-MAD, 10 runs (218 atoms): 555 to 1,508 s each on 16 vCPUs (AMD EPYC, Intel Xeon).", "r²SCAN relaxation of the stack in our DFT code, 10 runs (218 atoms): 106 to 323 s each on 16 vCPUs (AMD EPYC, Intel Xeon)."]}